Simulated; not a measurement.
{"formula": "Nb3Mn3C", "space_group": "I4_1md", "property": "plasma frequency and Fermi velocity", "method": {"name": "r²SCAN", "program": "The DFT code and BoltzTraP2 26.3.1", "known_error": "In our tests on 28 metals, its plasma frequencies missed the measured ones by 13% in the median and were mostly too high, most of all in the magnets Fe and FeSn, at 1.7 and 2.6 times the measured."}, "notes": ["BoltzTraP2 interpolated the bands from 126 irreducible k-points. The sums over the Fermi surface are at 300 K, without spin–orbit coupling. The plasma frequency is Drude's, unscreened. All electrons are taken to have one mean free path λ, which isn't calculated. Correlations that make electrons heavier are left out.", "These are the figures of the magnetic order that is given, and can change much with that order.", "The remaining notes are on the crystal's structure and ground state.", "A non-collinear magnetic order, of which none was calculated, may be lower.", "r²SCAN can give a metal moments that are too large, or that the real one lacks, and can choose the wrong order.", "r²SCAN's large moments on Mn made several metals' volumes over 5% too large in our tests."], "structure": {"cell": {"a": 8.279, "c": 11.704}, "sites": [["Nb", "4a", 0, 0, 0], ["Nb", "4a", 0, 0, 0.3796], ["Nb", "16c", 0.1852, 0.1876, 0.1788], ["Mn", "8b", 0, 0.168, 0.5944], ["Mn", "8b", 0, 0.2384, 0.8101], ["Mn", "8b", 0, 0.3407, 0.0035], ["C", "8b", 0, 0.2463, 0.3052]], "relaxed_in": "r²SCAN", "starting_structure": "a calculated one from the Alexandria database"}, "values": {"plasma_frequency_eV": 1.48, "rms_fermi_velocity_1e5_m_per_s": 1.6, "resistivity_times_mean_free_path_1e-16_ohm_m2": 40.6, "lowest_plasma_frequency_eV": 1.18, "highest_plasma_frequency_eV": 1.6, "resistivity_times_mean_free_path_along_best_axis_1e-16_ohm_m2": 35.2, "resistivity_times_mean_free_path_along_worst_axis_1e-16_ohm_m2": 58.4, "spin_polarisation_of_current_percent": 19}, "ground_state": {"method": "r²SCAN", "program": "dft", "energy_above_hull_meV_per_atom": 0, "magnetic_order": "ferrimagnetic"}, "notes_on_the_results": {"notes": ["The plasma frequency is 1.60 eV in the ab plane and 1.18 along c, with a root mean square of 1.48.", "The resistivity times λ is 35.2 × 10⁻¹⁶ Ω m² in the ab plane and 58.4 along c, with a harmonic mean of 40.6.", "The mean plasma frequency is 1.14 eV for the majority spin and 0.94 eV for the minority spin, which add in squares. In these sums the two spins have 0.25 and 0.22 states per eV and atom, with root-mean-square velocities of 1.69 and 1.49 × 10⁵ m/s. With one relaxation time, the current's spin polarisation is 19%, in favour of the majority spin.", "The remaining notes are on the crystal's structure and ground state.", "The crystal's relaxation began in space group Fd-3m with 28 atoms in the primitive cell, and didn't keep that symmetry."]}, "run_times": {"this_property": ["r²SCAN single point with band energies, 7 runs (28 atoms, 6×6×6 k-mesh, spin-polarised): from 85 s (bands at 27 k-points) to 4.4 min (bands at 160 k-points) on 16 vCPUs (Intel Xeon), summing to 21 min.", "BoltzTraP2, band interpolation and Boltzmann transport, 3 runs (28 atoms, 26 bands): from 5 s (27 irreducible k-points) to 5 s (126 irreducible k-points) on 4 vCPUs (AMD EPYC), summing to 15 s.", "Together these used 5.7 vCPU-hours."]}}